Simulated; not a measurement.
{"series": "Ions by the loss of Et from AsHₙEt, in the gas", "what_changes": "the number of H ligands, n", "about": "These values are gathered from the members' own records, and the series may have further members that aren't given here. A pair of members is compared in the methods that have both. The methods disagree on it if two put it in opposite orders, each by more than any stated margin, and it's otherwise too close to tell if one is within that margin. Signs are counted likewise. A percentage is null where the mean size is within the margin. Agreement between methods doesn't show that they're right.", "quantities": [{"quantity": "the threshold at 0 K of dissociative attachment, with the electron on what is lost, in eV", "methods_and_checks": ["A threshold is the least energy that an electron has to bring for the parts at rest, with no barrier or resonance calculated, and a negative one means that the step gives out energy. Single points in PySCF, in a triple-zeta basis with diffuse functions (quadruple zeta for CCSD(T)), on ωB97X-D3(BJ) structures, with a shared spin–orbit shift and, unless the value is vertical, zero-point energy. A member may never have been made. Each ion has the lowest form that any start reached. Other isomers weren't searched for, and may lie lower. Thresholds of attachment aren't checked against measurements."], "members": [{"member": "e⁻ + AsEt → As + C2H5⁻", "ωB97M-V": 2.5, "PBE0-D3(BJ)": 2.65, "r²SCAN-D4": 2.61, "B2GP-PLYP-D3(BJ)": 2.54, "CCSD(T)": 2.37}, {"member": "e⁻ + AsHEt → AsH + C2H5⁻", "ωB97M-V": 2.64, "PBE0-D3(BJ)": 2.76, "r²SCAN-D4": 2.68, "B2GP-PLYP-D3(BJ)": 2.68, "CCSD(T)": 2.56}, {"member": "e⁻ + AsH2Et → AsH2 + C2H5⁻", "ωB97M-V": 2.79, "PBE0-D3(BJ)": 2.89, "r²SCAN-D4": 2.77, "B2GP-PLYP-D3(BJ)": 2.85, "CCSD(T)": 2.77}], "agreement": {"margin": 0.05, "all methods": {"on_each_member's_sign": {"agree": 3, "disagree": 0}, "on_each_pair's_order": {"agree": 3, "disagree": 0}}, "PBE0-D3(BJ) against ωB97M-V": {"on_each_member's_sign": {"agree": 3, "disagree": 0}, "on_each_pair's_order": {"agree": 3, "disagree": 0}, "mean_difference": 0.123, "mean_absolute_difference_as_percent_of_the_mean_size": 4.7, "mean_absolute_difference_in_changes_between_members_as_percent_of_their_mean_size": 17.2}, "r²SCAN-D4 against ωB97M-V": {"on_each_member's_sign": {"agree": 3, "disagree": 0}, "on_each_pair's_order": {"agree": 3, "disagree": 0}, "mean_difference": 0.0433, "mean_absolute_difference_as_percent_of_the_mean_size": 2.1, "mean_absolute_difference_in_changes_between_members_as_percent_of_their_mean_size": 44.8}, "B2GP-PLYP-D3(BJ) against ωB97M-V": {"on_each_member's_sign": {"agree": 3, "disagree": 0}, "on_each_pair's_order": {"agree": 3, "disagree": 0}, "mean_difference": 0.0467, "mean_absolute_difference_as_percent_of_the_mean_size": 1.8, "mean_absolute_difference_in_changes_between_members_as_percent_of_their_mean_size": 6.9}, "CCSD(T) against ωB97M-V": {"on_each_member's_sign": {"agree": 3, "disagree": 0}, "on_each_pair's_order": {"agree": 3, "disagree": 0}, "mean_difference": -0.0767, "mean_absolute_difference_as_percent_of_the_mean_size": 2.9, "mean_absolute_difference_in_changes_between_members_as_percent_of_their_mean_size": 37.9}}}, {"quantity": "the threshold at 0 K of dissociative ionisation, in eV", "methods_and_checks": ["A threshold is the least energy that an electron has to bring for the parts at rest, with no barrier or resonance calculated, and a negative one means that the step gives out energy. Single points in PySCF, in a triple-zeta basis with diffuse functions (quadruple zeta for CCSD(T)), on ωB97X-D3(BJ) structures, with a shared spin–orbit shift and, unless the value is vertical, zero-point energy. A member may never have been made. Each ion has the lowest form that any start reached. Other isomers weren't searched for, and may lie lower. The check that follows covers only the members that are marked as within it. On 16 measured thresholds of dissociative ionisation (of halomethanes, three hydrides and three carbonyls), ωB97M-V is off by a mean of 0.25 eV (2.1%), which passes the limit of 3% that was set beforehand, as do its trends."], "members": [{"member": "e⁻ + AsEt → As⁺ + C2H5 + 2 e⁻", "note": "One determinant may give only part of the spin–orbit lowering of the free As⁺, so thresholds that produce it may be too high.", "ωB97M-V": 11.87, "PBE0-D3(BJ)": 12.09, "r²SCAN-D4": 12.14, "B2GP-PLYP-D3(BJ)": 11.88, "CCSD(T)": 11.94}, {"member": "e⁻ + AsHEt → AsH⁺ + C2H5 + 2 e⁻", "ωB97M-V": 11.82, "PBE0-D3(BJ)": 12.0, "r²SCAN-D4": 12.03, "B2GP-PLYP-D3(BJ)": 11.83, "CCSD(T)": 11.88}, {"member": "e⁻ + AsH2Et → AsH2⁺ + C2H5 + 2 e⁻", "ωB97M-V": 11.85, "PBE0-D3(BJ)": 12.0, "r²SCAN-D4": 12.0, "B2GP-PLYP-D3(BJ)": 11.86, "CCSD(T)": 11.89}], "agreement": {"margin": 0.05, "all methods": {"on_each_member's_sign": {"agree": 3, "disagree": 0}, "on_each_pair's_order": {"agree": 0, "disagree": 0, "too_close_to_tell": 3}}, "PBE0-D3(BJ) against ωB97M-V": {"on_each_member's_sign": {"agree": 3, "disagree": 0}, "on_each_pair's_order": {"agree": 0, "disagree": 0, "too_close_to_tell": 3}, "mean_difference": 0.183, "mean_absolute_difference_as_percent_of_the_mean_size": 1.5, "mean_absolute_difference_in_changes_between_members_as_percent_of_their_mean_size": null}, "r²SCAN-D4 against ωB97M-V": {"on_each_member's_sign": {"agree": 3, "disagree": 0}, "on_each_pair's_order": {"agree": 0, "disagree": 0, "too_close_to_tell": 3}, "mean_difference": 0.21, "mean_absolute_difference_as_percent_of_the_mean_size": 1.8, "mean_absolute_difference_in_changes_between_members_as_percent_of_their_mean_size": null}, "B2GP-PLYP-D3(BJ) against ωB97M-V": {"on_each_member's_sign": {"agree": 3, "disagree": 0}, "on_each_pair's_order": {"agree": 0, "disagree": 0, "too_close_to_tell": 3}, "mean_difference": 0.01, "mean_absolute_difference_as_percent_of_the_mean_size": 0.1, "mean_absolute_difference_in_changes_between_members_as_percent_of_their_mean_size": null}, "CCSD(T) against ωB97M-V": {"on_each_member's_sign": {"agree": 3, "disagree": 0}, "on_each_pair's_order": {"agree": 0, "disagree": 0, "too_close_to_tell": 3}, "mean_difference": 0.0567, "mean_absolute_difference_as_percent_of_the_mean_size": 0.5, "mean_absolute_difference_in_changes_between_members_as_percent_of_their_mean_size": null}}}, {"quantity": "the threshold at 0 K of dissociative attachment, with the electron on what remains, in eV", "methods_and_checks": ["A threshold is the least energy that an electron has to bring for the parts at rest, with no barrier or resonance calculated, and a negative one means that the step gives out energy. Single points in PySCF, in a triple-zeta basis with diffuse functions (quadruple zeta for CCSD(T)), on ωB97X-D3(BJ) structures, with a shared spin–orbit shift and, unless the value is vertical, zero-point energy. A member may never have been made. Each ion has the lowest form that any start reached. Other isomers weren't searched for, and may lie lower. Thresholds of attachment aren't checked against measurements."], "members": [{"member": "e⁻ + AsEt → As⁻ + C2H5", "ωB97M-V": 1.46, "PBE0-D3(BJ)": 1.48, "r²SCAN-D4": 1.32, "B2GP-PLYP-D3(BJ)": 1.49, "CCSD(T)": 1.43}, {"member": "e⁻ + AsHEt → AsH⁻ + C2H5", "ωB97M-V": 1.35, "PBE0-D3(BJ)": 1.34, "r²SCAN-D4": 1.18, "B2GP-PLYP-D3(BJ)": 1.37, "CCSD(T)": 1.31}, {"member": "e⁻ + AsH2Et → AsH2⁻ + C2H5", "ωB97M-V": 1.36, "PBE0-D3(BJ)": 1.34, "r²SCAN-D4": 1.17, "B2GP-PLYP-D3(BJ)": 1.38, "CCSD(T)": 1.32}], "agreement": {"margin": 0.05, "all methods": {"on_each_member's_sign": {"agree": 3, "disagree": 0}, "on_each_pair's_order": {"agree": 2, "disagree": 0, "too_close_to_tell": 1}}, "PBE0-D3(BJ) against ωB97M-V": {"on_each_member's_sign": {"agree": 3, "disagree": 0}, "on_each_pair's_order": {"agree": 2, "disagree": 0, "too_close_to_tell": 1}, "mean_difference": -0.00333, "mean_absolute_difference_as_percent_of_the_mean_size": 1.2, "mean_absolute_difference_in_changes_between_members_as_percent_of_their_mean_size": 36.4}, "r²SCAN-D4 against ωB97M-V": {"on_each_member's_sign": {"agree": 3, "disagree": 0}, "on_each_pair's_order": {"agree": 2, "disagree": 0, "too_close_to_tell": 1}, "mean_difference": -0.167, "mean_absolute_difference_as_percent_of_the_mean_size": 12.0, "mean_absolute_difference_in_changes_between_members_as_percent_of_their_mean_size": 45.5}, "B2GP-PLYP-D3(BJ) against ωB97M-V": {"on_each_member's_sign": {"agree": 3, "disagree": 0}, "on_each_pair's_order": {"agree": 2, "disagree": 0, "too_close_to_tell": 1}, "mean_difference": 0.0233, "mean_absolute_difference_as_percent_of_the_mean_size": 1.7, "mean_absolute_difference_in_changes_between_members_as_percent_of_their_mean_size": 9.1}, "CCSD(T) against ωB97M-V": {"on_each_member's_sign": {"agree": 3, "disagree": 0}, "on_each_pair's_order": {"agree": 2, "disagree": 0, "too_close_to_tell": 1}, "mean_difference": -0.0367, "mean_absolute_difference_as_percent_of_the_mean_size": 2.6, "mean_absolute_difference_in_changes_between_members_as_percent_of_their_mean_size": 9.1}}}]}